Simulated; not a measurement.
{"film": "amorphous In–Ga oxide (In:Ga = 2:1)", "defect": "an oxygen vacancy", "method": "Plane-wave PAW DFT in VASP 6.6.1, with the potentials In_d, Ga_d_GW, Zn, O and H, at 450 eV, in a periodic amorphous cell of about 72 metal atoms, made self-consistent at the one k-point (¼, ¼, ¼). Each run begins with a rough one in PBEsol, which in a charged cell gives a BRMIX warning, as it starts from neutral atoms. Every run is a single point at a structure that r²SCAN relaxed in our DFT code, in a cell that a learned potential had quenched. A defect's structure is a minimum from a search about one site. It needn't be the lowest there, nor its charge the stable one. The cell has one defect for about 100 O, and a uniform background cancels any charge. Its O are matched to the perfect film's by the least movement, which also names any vacant site, and a distance from the defect is from the nearest of that site and its H. r²SCAN and LAK are meta-GGAs, and HSE06 is a screened hybrid. A hyperfine coupling, as ESR or ENDOR sees it, is between the cell's one unpaired electron and a nucleus, with the atoms at rest, scalar relativity and no spin–orbit coupling. It has an isotropic (Fermi contact) part and a dipolar one, and its principal values include both. The core's polarisation is included for O, and left out for the metals. The nuclear g-factors are 5.586 for ¹H, −0.758 for ¹⁷O, 1.231 for ¹¹⁵In, 1.344 for ⁶⁹Ga and 0.350 for ⁶⁷Zn, from PySCF's table. An atom's spin is that within its own sphere, so the atoms' spins add up to less than one, and H's small sphere holds only about 37% of a neutral H atom's. The spread is the share of the atoms over which the spin lies, by the participation ratio of their spins' sizes. The pattern's standard deviation is that in field of all the ESR lines together, resolved splittings included, from the couplings of all the cell's In, Ga and H, taken as those isotopes, over all directions, at a g of 2 and in a much greater field. It isn't one line's width, and where one nucleus gives most of it, ESR may see separate lines. In, Ga and Zn count as bonded to O within 2.65, 2.35 and 2.5 Å, and to H within 2.45, 2.2 and 2.25, and H to O within 1.3. Sites with no such form, which can be most of them, give no value. Two sites that lead to one form count once, and a quantity is over those that have it in all its methods.", "film's_making": "The film is modelled by 8 cubic, periodic and stoichiometric cells of 180 atoms, with no surface and no hydrogen of their own. A learned potential cooled each from a melt, at 10 K/ps from 1,900 to 700 K, at no pressure. r²SCAN relaxed the cells to zero pressure, though a cube keeps a shear stress of about 1 GPa, and aged them: it put a vacancy (neutral, and +2) or a proton at each O, or a hydride beside each metal atom, relaxed, undid that and relaxed again, and kept any form that was over 0.04 eV lower with no O–O or metal–metal bond. A wider search can still find lower ones. A sputtered or ALD film isn't made so, and its structure may differ.", "known_errors": "Such a form is almost never the stable one, and many sites have none. Of about 2,100, 99% lay over the mean of the two neighbouring charges in HSE06, and a neutral H atom by 1.7 to 3.2 eV. In eight small radicals in r²SCAN, each element's largest principal values were on average within 3% of those of PySCF with all electrons. In another, whose spin lies in a p orbital of O, r²SCAN's isotropic part there was 50% too large, and HSE06's 4%. At a Zn with spin in its d shell, the core's term that is left out can exceed the isotropic coupling. In six defects' cells in r²SCAN, four k-points moved the largest isotropic coupling by at most 3%, though in three the gap closed, so a larger cell, which wasn't tried, might not hold the electron so. LAK's and HSE06's values are at r²SCAN's structure, and would differ at their own. No second code has repeated a film.", "lab_check": "Against the largest principal values at ten nuclei, of interstitial Zn in ZnSe, H in CaF₂, muonium in MgO and the radicals ZnH, GaO and InO, HSE06's median miss was 5%, with eight within 30%, which passes our bars of 15% and three quarters. r²SCAN's was 5%, and LAK's 6%. But the only Ga and In among them, in GaO and InO, were 46 and 68% too small in HSE06, 30 and 44% in r²SCAN, and 10 and 12% in LAK. We found no measured coupling of a vacancy, or in a film.", "summary_of": "Hyperfine couplings", "density_g/cm³": 6.44, "cells": 8, "the standard deviation of the whole ESR pattern at charge +1, in mT": {"values": 17, "how_many_of_those_are_of_a_form_that": {"is shallow in r²SCAN, and may ionise in a larger cell": 12, "relaxes to another structure in HSE06, and ionises": 1, "lies over another that a wider search found at its site": 2, "relaxes to another structure in HSE06": 2}, "mean": {"r²SCAN": 200.2, "LAK": 199.3, "HSE06": 212.7}, "standard_deviation": {"r²SCAN": 105.7, "LAK": 110.0, "HSE06": 113.9}, "least": {"r²SCAN": 66.2, "LAK": 66.5, "HSE06": 65.9}, "most": {"r²SCAN": 429.1, "LAK": 437.5, "HSE06": 453.1}}, "¹¹⁵In's isotropic coupling at the metal with the most spin at charge +1, in MHz": {"values": 10, "how_many_of_those_are_of_a_form_that": {"is shallow in r²SCAN, and may ionise in a larger cell": 6, "relaxes to another structure in HSE06": 2, "lies over another that a wider search found at its site": 1}, "mean": {"r²SCAN": 2413, "LAK": 2454, "HSE06": 2596}, "standard_deviation": {"r²SCAN": 900, "LAK": 941, "HSE06": 944}, "least": {"r²SCAN": 1479, "LAK": 1427, "HSE06": 1541}, "most": {"r²SCAN": 4152, "LAK": 4243, "HSE06": 4386}, "mean_by_the_atom's_neighbours,_or_for_a_hydroxyl's_H_by_its_O's": {"4 O (6 values)": {"r²SCAN": 2532, "LAK": 2568, "HSE06": 2686}, "5 O (3 values)": {"r²SCAN": 2006, "LAK": 2060, "HSE06": 2247}}}, "⁶⁹Ga's isotropic coupling at the metal with the most spin at charge +1, in MHz": {"values": 7, "how_many_of_those_are_of_a_form_that": {"is shallow in r²SCAN, and may ionise in a larger cell": 6, "relaxes to another structure in HSE06, and ionises": 1, "lies over another that a wider search found at its site": 1}, "mean": {"r²SCAN": 1698, "LAK": 1786, "HSE06": 1727}, "standard_deviation": {"r²SCAN": 507, "LAK": 542, "HSE06": 540}, "least": {"r²SCAN": 1161, "LAK": 1183, "HSE06": 1134}, "most": {"r²SCAN": 2562, "LAK": 2661, "HSE06": 2607}}}